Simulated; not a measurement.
{"series": "The Ta vacancy on Ta2Si (CuAl2 type)", "what_changes": "the face", "about": "These values are gathered from the members' own records, and the series may have further members that aren't given here. A pair of members is compared in the methods that have both. The methods disagree on it if two put it in opposite orders, each by more than any stated margin, and it's otherwise too close to tell if one is within that margin. Signs are counted likewise. A percentage is null where the mean size is within the margin. Agreement between methods doesn't show that they're right.", "quantities": [{"quantity": "its migration barrier in the easiest direction, in eV", "methods_and_checks": ["Plane-wave DFT, on the structures of each member's meta-GGA, which began from a learned potential's search. PBEsol and RPBE are single points. A migration barrier is the highest saddle of the lowest route found on which the defect advances without end, over the lowest form that has the same atoms, which needn't lie on that route. The faces are bare and relaxed, and are ideal cuts unless a note says otherwise. A plane's energy here is the mean of an ideal cut's two sides, so a single face of another plane can be lower. This method missed its lab check. The main method differed from 11 measured barriers of a metal's own adatom, on faces of Al, Cu, Ir, Rh and W, by 22% on average (9 too high), and gave no value for 1 more. Our limit for passing is 20%. Vacancies, formation energies and compounds' faces are unchecked."], "members": [{"member": "(101)", "note": "Its cell has 60 sites. In r²SCAN the Si adatom on (101) forms for under 0.15 eV, so in equilibrium this face wouldn't stay as it was cut. In r²SCAN the Ta vacancy on (101) forms for under 0.15 eV, so in equilibrium this face wouldn't stay as it was cut.", "r²SCAN": 2.59, "PBEsol": 2.54, "RPBE": 2.4}, {"member": "(110)", "note": "Its cell has 120 sites. In r²SCAN the Si adatom on (110) forms for under 0.15 eV, so in equilibrium this face wouldn't stay as it was cut. In r²SCAN the Ta vacancy on (110) forms for under 0.15 eV, so in equilibrium this face wouldn't stay as it was cut.", "r²SCAN": 3.15, "PBEsol": 3.17, "RPBE": 2.96}, {"member": "(211)", "note": "Its cell has 72 sites. Some of its structures, but not all, have moments on the slab's held underside, and their magnetism lowers them by up to 0.09 eV in r²SCAN. So that much of its energies' differences may not be the defect's own. The search found other magnetic states, lower by up to 0.09 eV in r²SCAN. Their energies are used, but their structures weren't relaxed again. r²SCAN tends to overstate metals' magnetism. We chose this cut among ideal ones. In r²SCAN the Si adatom on (211) forms for under 0.15 eV, so in equilibrium this face wouldn't stay as it was cut. In r²SCAN the Ta vacancy on (211) forms for under 0.15 eV, so in equilibrium this face wouldn't stay as it was cut.", "r²SCAN": 1.8, "PBEsol": 1.66, "RPBE": 1.68}, {"member": "(211), in a rearranged cut", "note": "Its cell has 75 sites. Its face's top atoms have shifted, to a form that DFT puts under the ideal cut. On the potential it also had a lower form that was too wide, deep or tangled to be followed. Some of its structures, but not all, have moments on the slab's held underside, and their magnetism lowers them by up to 0.14 eV in r²SCAN. So that much of its energies' differences may not be the defect's own. The search found other magnetic states, lower by up to 0.14 eV in r²SCAN. Their energies are used, but their structures weren't relaxed again. r²SCAN tends to overstate metals' magnetism. In r²SCAN the Si adatom on (211) forms for under 0.15 eV, so in equilibrium this face wouldn't stay in this form.", "r²SCAN": 4.39, "PBEsol": 4.56, "RPBE": 4.07}], "agreement": {"margin": 0.05, "all methods": {"on_each_member's_sign": {"agree": 4, "disagree": 0}, "on_each_pair's_order": {"agree": 6, "disagree": 0}}, "PBEsol against r²SCAN": {"on_each_member's_sign": {"agree": 4, "disagree": 0}, "on_each_pair's_order": {"agree": 6, "disagree": 0}, "mean_difference": 0.0, "mean_absolute_difference_as_percent_of_the_mean_size": 3.2, "mean_absolute_difference_in_changes_between_members_as_percent_of_their_mean_size": 12.0}, "RPBE against r²SCAN": {"on_each_member's_sign": {"agree": 4, "disagree": 0}, "on_each_pair's_order": {"agree": 6, "disagree": 0}, "mean_difference": -0.205, "mean_absolute_difference_as_percent_of_the_mean_size": 6.9, "mean_absolute_difference_in_changes_between_members_as_percent_of_their_mean_size": 7.2}}}, {"quantity": "its activation energy in the easiest direction, with its effective formation from the bulk at the exact composition, in eV", "methods_and_checks": ["Plane-wave DFT, on the structures of each member's meta-GGA, which began from a learned potential's search. PBEsol and RPBE are single points. A migration barrier is the highest saddle of the lowest route found on which the defect advances without end, over the lowest form that has the same atoms, which needn't lie on that route. The faces are bare and relaxed, and are ideal cuts unless a note says otherwise. A plane's energy here is the mean of an ideal cut's two sides, so a single face of another plane can be lower. This method missed its lab check. The main method differed from 11 measured barriers of a metal's own adatom, on faces of Al, Cu, Ir, Rh and W, by 22% on average (9 too high), and gave no value for 1 more. Our limit for passing is 20%. Vacancies, formation energies and compounds' faces are unchecked."], "members": [{"member": "(101)", "note": "Its cell has 60 sites. In r²SCAN the Si adatom on (101) forms for under 0.15 eV, so in equilibrium this face wouldn't stay as it was cut. In r²SCAN the Ta vacancy on (101) forms for under 0.15 eV, so in equilibrium this face wouldn't stay as it was cut.", "PBEsol": 2.74}, {"member": "(110)", "note": "Its cell has 120 sites. In r²SCAN the Si adatom on (110) forms for under 0.15 eV, so in equilibrium this face wouldn't stay as it was cut. In r²SCAN the Ta vacancy on (110) forms for under 0.15 eV, so in equilibrium this face wouldn't stay as it was cut.", "PBEsol": 3.33}, {"member": "(211)", "note": "Its cell has 72 sites. Some of its structures, but not all, have moments on the slab's held underside, and their magnetism lowers them by up to 0.09 eV in r²SCAN. So that much of its energies' differences may not be the defect's own. The search found other magnetic states, lower by up to 0.09 eV in r²SCAN. Their energies are used, but their structures weren't relaxed again. r²SCAN tends to overstate metals' magnetism. We chose this cut among ideal ones. In r²SCAN the Si adatom on (211) forms for under 0.15 eV, so in equilibrium this face wouldn't stay as it was cut. In r²SCAN the Ta vacancy on (211) forms for under 0.15 eV, so in equilibrium this face wouldn't stay as it was cut.", "PBEsol": 1.89}, {"member": "(211), in a rearranged cut", "note": "Its cell has 75 sites. Its face's top atoms have shifted, to a form that DFT puts under the ideal cut. On the potential it also had a lower form that was too wide, deep or tangled to be followed. Some of its structures, but not all, have moments on the slab's held underside, and their magnetism lowers them by up to 0.14 eV in r²SCAN. So that much of its energies' differences may not be the defect's own. The search found other magnetic states, lower by up to 0.14 eV in r²SCAN. Their energies are used, but their structures weren't relaxed again. r²SCAN tends to overstate metals' magnetism. In r²SCAN the Si adatom on (211) forms for under 0.15 eV, so in equilibrium this face wouldn't stay in this form.", "r²SCAN": 5.82, "PBEsol": 6.07, "RPBE": 5.32}]}]}